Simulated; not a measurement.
{"formula": "YbPdPb", "space_group": "P-62m", "property": "orbital make-up of the electronic states", "method": {"name": "r²SCAN, with Löwdin's projections of the states", "program": "our DFT code", "known_error": "In our tests on 61 crystals, our DFT code and VASP agreed within 0.05 eV on a centre and 1 point on a share nine times in ten, but another choice of orbitals often changes a share by 10 to 60% of itself, and typically moves a centre by 0.1 eV, or by 0.3 for an early metal's d and 0.7 for a metal's p."}, "notes": ["Our DFT code projects the states on free atoms' orbitals, made orthogonal by Löwdin's method, and our own script averages over energy, so counts and shares are approximate.", "A shell's centre is the mean energy of the middle 80% of its filled states, over all its element's atoms, and its marks are the means around their 10% and 90% points. Its count includes its share of the bonds, so a formally empty shell has one too.", "Energies are from the Fermi level, and states are counted down to −12 eV, or −17 for Yb 5d, Pb 6s and Pb 6p. A shell may have gaps between its marks, so its centre is a mean and needn't be a level. Weight in a distant band can pull a mark far out, and the centre too.", "Densities of states are of both spins, and are converged to about 5%, except beside narrow peaks and in dips. Those at the Fermi level are averaged over about 0.1 eV, so beside a steep edge they take in its tail.", "The rest of the states lies in shells that aren't named, such as most elements' outer s, or in no orbital, as between the atoms. Most metals' empty p shells aren't projected on, so their neighbours' counts and shares take in part of that weight.", "The d shell of Yb is wide enough to take in part of the neighbours' states, so its weight in the filled states and at the Fermi level can be too high.", "These states are calculated without spin–orbit coupling, which would split Pb 6p and Yb 4f.", "The remaining notes are on the crystal's structure and ground state.", "r²SCAN binds trivalent Yb too weakly, by about 0.6 eV for each Yb atom beyond its usual error, and divalent YbCl₂ by 0.4, in our tests against measurement. It also puts Yb's filled 4f levels too high, which narrows the gap of a compound of divalent Yb or closes it."], "caution": "The crystal's structure or ground state is in some doubt; see the notes after the results.", "structure": {"cell": {"a": 7.887, "c": 3.788}, "sites": [["Yb", "3f", 0.3979, 0, 0], ["Pd", "1a", 0, 0, 0], ["Pd", "2d", "1/3", "2/3", 0.5], ["Pb", "3g", 0.7282, 0, 0.5]], "relaxed_in": "r²SCAN", "starting_structure": "a calculated one from the Materials Project"}, "values": {"filled_shells": {"Yb 5d": {"electrons_per_atom": 1.7, "centre_eV": -3.41, "lower_mark_eV": -9.2, "upper_mark_eV": -0.5}, "Yb 4f": {"electrons_per_atom": 13.7, "centre_eV": -0.28, "lower_mark_eV": -0.4, "upper_mark_eV": -0.2}, "Pd 4d": {"electrons_per_atom": 9.3, "centre_eV": -3.16, "lower_mark_eV": -4.0, "upper_mark_eV": -2.1}, "Pb 6s": {"electrons_per_atom": 1.4, "centre_eV": -9.02, "lower_mark_eV": -10.1, "upper_mark_eV": -4.5}, "Pb 6p": {"electrons_per_atom": 2.6, "centre_eV": -2.61, "lower_mark_eV": -4.7, "upper_mark_eV": -0.5}}, "states_at_the_fermi_level_per_eV_per_atom": 1.0, "mean_states_per_eV_per_atom_in_ranges_from_the_fermi_level": {"−1.5 to 0 eV": 3.46, "−0.3 to 0 eV": 10.23, "0 to 0.3 eV": 0.69, "0 to 1.5 eV": 0.43}, "shares_at_the_fermi_level_percent": {"Yb 4f": 55, "Pb 6p": 20, "Yb 5d": 15, "Pd 4d": 6, "Pb 6s": 1, "the rest": 3}, "states_at_the_fermi_level_per_eV_per_atom_of_its_element": {"Yb 5d": 0.44, "Yb 4f": 1.66, "Pd 4d": 0.17, "Pb 6s": 0.027, "Pb 6p": 0.6}}, "ground_state": {"method": "r²SCAN", "program": "our DFT code", "energy_above_hull_meV_per_atom": 0, "magnetic_order": "none"}, "notes_on_the_results": {"notes": ["Within 1.5 eV of the Fermi level the density of states, per eV and atom and averaged over about 0.1 eV, is highest (20.46) at −0.30 eV. It stays above half of that from −0.38 to −0.18 eV. Within 1.5 eV of the Fermi level it is lowest (0.28) at +1.00 eV.", "The remaining notes are on the crystal's structure and ground state.", "Learned potentials relaxed some other structures of this formula and put them higher, and DFT didn't calculate them, so one may still be lower.", "Spin–orbit coupling takes the ground state's density of states at the Fermi level from 1.00 to 2.64 per eV per atom. So large a change may come from a sharp peak, and is then unreliable."]}, "run_times": {"this_property": ["Our DFT code, r²SCAN single point with density of states (9 atoms, 225 k-points, 1,700-point k-mesh for the density of states): 41 s on 16 vCPUs (AMD EPYC)."]}}